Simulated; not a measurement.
{"film": "amorphous In–Ga–Zn oxide (In:Ga:Zn = 1:4:1)", "defect": "one H in an oxygen vacancy", "method": "Plane-wave PAW DFT in VASP 6.6.1, with the potentials In_d, Ga_d_GW, Zn, O and H, at 450 eV, in a periodic amorphous cell of about 72 metal atoms, made self-consistent at the one k-point (¼, ¼, ¼). Each run begins with a rough one in PBEsol, which in a charged cell gives a BRMIX warning, as it starts from neutral atoms. Every run is a single point at a structure that r²SCAN relaxed in our DFT code, in a cell that a learned potential had quenched. A defect's structure is a minimum from a search about one site. It needn't be the lowest there, nor its charge the stable one. The cell has one defect for about 100 O, and a uniform background cancels any charge. Its O are matched to the perfect film's by the least movement, which also names any vacant site, and a distance from the defect is from the nearest of that site and its H. r²SCAN and LAK are meta-GGAs, and HSE06 is a screened hybrid. A shift is a core electron's binding energy, as XPS sees it, less its element's mean in the perfect cell. An initial-state shift has no hole, and is that of the depth of r²SCAN's 1s level, for the metals too. A shift with the hole comes from the cost in total energy of taking an electron from one atom's O 1s, In 3d, Ga 2p or Zn 2p shell and out of the cell, while the valence electrons relax, without spin, and the atoms and the other core electrons are held. That cost less the 1s level's depth is set against its mean over eight O, or two atoms of that metal, drawn at random from the perfect cell, and the difference is added to the initial-state shift. A defect's cell is aligned with the perfect one on the levels of the half of the atoms that lie furthest from the defect. The atoms described are any hydroxyl's O, the nearest metal to any H on metal and, where electrons are trapped, the nearby metal or pair of metals whose spheres gain most s electrons in r²SCAN. Beside an H, those must also match the metals that hold the electrons in our DFT code. If that leaves no O or no metal, the most changed one is added, which is that within 4 Å whose 1s level the defect moves most, up or down. In, Ga and Zn count as bonded to O within 2.65, 2.35 and 2.5 Å, and to H within 2.45, 2.2 and 2.25, and H to O within 1.3.", "film's_making": "The film is modelled by 8 cubic, periodic and stoichiometric cells of 174 atoms, with no surface and no hydrogen of their own. A learned potential cooled each from a melt, at 10 K/ps from 1,900 to 700 K, at no pressure. r²SCAN relaxed the cells to zero pressure, though a cube keeps a shear stress of about 1 GPa, and aged them: it put a vacancy (neutral, and +2) or a proton at each O, or a hydride beside each metal atom, relaxed, undid that and relaxed again, and kept any form that was over 0.04 eV lower with no O–O or metal–metal bond. A wider search can still find lower ones. A sputtered or ALD film isn't made so, and its structure may differ.", "known_errors": "An initial-state shift can have the wrong sign beside a defect: in our first 450 or so defects, r²SCAN's hole added 0.4 to 1.0 eV at a hydroxyl, and took 0.3 to 1.0 eV from a metal with trapped electrons, 0.2 ± 0.1 from a hydride's metal and 0.1 ± 0.2 from an O beside a vacancy. Beside a charged defect that was alone, with no free carriers, the shifts would be roughly 0.2 eV higher for each positive charge and lower for each negative one, which can be 100% of them, and that isn't added. The few drawn atoms leave the zero of the shifts with a hole unsure by about 0.04 eV, or 8% of a shift of 0.5 eV. In five defects' cells, a cutoff of 600 eV or four k-points moved r²SCAN's shifts by at most 0.01 eV, or 2% of their mean size. Between gases, such shifts were within about 5% of those of PySCF with all electrons, though each metal had only two or three gases. No larger cell was tried, and no second code has repeated a film.", "lab_check": "Against hydroxyls' measured O 1s shifts in eight crystalline hydroxides and oxyhydroxides, r²SCAN's were 14% (0.16 eV) off on average, mostly too small, which passes our bar of 25%. LAK's and HSE06's were 12% off. In amorphous InGaZnO₄, ZnGa₂O₄ and ZnAl₂O₄, seven separations of O 1s from a metal's line, less the same in that metal's own oxide, were 92% (0.23 eV) off in r²SCAN, which misses that bar, though the sources themselves scatter by 0.1 to 0.3 eV. The shifts of metal–metal bonds in GaSe and InSe had the right sign and were 33% too small, but are too few for a test. No shift at a vacancy or a hydride was checked.", "series": "XPS shifts: single H atoms in oxygen vacancies in amorphous In–Ga–Zn oxide (In:Ga:Zn = 1:4:1)", "cell": {"name": "cell 4, site 112", "atoms_with_no_defect": "In12 Ga48 Zn12 O102", "side_Å": 12.87, "film's_density_g/cm³": 5.53}, "charge": "−1", "hydrogen_is": "H on metal", "metals_about_the_vacant_site_in_the_perfect_film": "Ga2Zn", "atoms_within_4_Å_of_the_defect_or_described_below,_by_their_numbers_in_this_cell,_xyz_in_Å": "the vacant site: -0.50 0.87 0.48; H 173: 0.00 0.00 0.00; Zn 69: -1.72 1.37 -0.36; Ga 51: -0.12 -0.84 1.32; Ga 53: -0.09 2.44 1.06; O 126: -0.70 -2.42 0.66; O 144: 1.47 -0.40 2.15; O 106: -1.34 -1.44 -1.79; O 153: 1.84 2.15 1.08; O 91: -1.39 -0.48 2.72; O 113: -3.08 0.00 -0.05; Ga 54: 2.67 0.44 1.04; O 100: -0.35 2.38 2.95; Ga 50: -0.01 -2.63 -1.22; O 130: 1.75 -2.27 -0.71; O 134: -1.48 2.87 -1.76; Ga 36: -1.71 1.21 3.41; O 103: 3.22 0.10 -0.63; O 85: -0.38 4.33 0.89; O 160: -3.35 1.51 2.64; Ga 27: -4.10 0.28 1.43; In 5: -3.10 -1.97 -0.87; O 123: 0.07 0.66 -3.78; Ga 31: -1.00 4.45 -0.88; Ga 37: 3.24 -1.55 -1.62", "about_this_form": ["Its H is bonded as at charge +1, and metals nearby trap the two further electrons. Except in Ga-rich films with no In, such forms nearly always lie over their site's form at +1 in HSE06, even with the Fermi level at the conduction edge."], "atoms": [{"line": "O 1s of atom 106", "is": "the most changed O within 4 Å", "neighbours_(and_how_many_O_each_metal_has)": "Ga at 1.87 Å (5 O), In at 2.06 Å (5 O), In at 2.13 Å (6 O)", "from_the_defect_Å": 2.66, "in_the_perfect_film": "Ga at 1.94 Å (5 O), In at 2.16 Å (6 O), Zn at 2.17 Å (4 O), In at 2.17 Å (5 O)", "moved_from_there_Å": 0.35, "initial-state_shift_in_r²SCAN_eV": -0.56, "of_which_the_change_from_the_perfect_film_eV": -0.68, "shift_with_the_hole_eV": {"r²SCAN": -0.76, "LAK": -0.8, "HSE06": -0.74}}, {"line": "Ga 2p of atom 51", "is": "the nearest metal to an H on metal", "neighbours": "O at 1.81, 1.85 and 1.93 Å; H at 1.57 Å; nearest metal Ga at 3.08 Å", "from_the_defect_Å": 1.57, "in_the_perfect_film": "O at 1.79, 1.83, 1.87 and 1.88 Å; nearest metal Ga at 3.10 Å", "moved_from_there_Å": 0.26, "initial-state_shift_in_r²SCAN_eV": -0.16, "of_which_the_change_from_the_perfect_film_eV": -0.15, "shift_with_the_hole_eV": {"r²SCAN": -0.38, "LAK": -0.41, "HSE06": -0.42}}, {"line": "Ga 2p of atom 53", "is": "a metal with a share of the trapped electrons", "neighbours": "O at 1.91, 1.92 and 1.95 Å; nearest metal Zn at 2.41 Å", "from_the_defect_Å": 1.73, "in_the_perfect_film": "O at 1.81, 1.83, 1.85 and 1.87 Å; nearest metal Ga at 3.08 Å", "moved_from_there_Å": 0.31, "s_electrons_gained_in_r²SCAN": 0.16, "initial-state_shift_in_r²SCAN_eV": 0.02, "of_which_the_change_from_the_perfect_film_eV": -0.38, "shift_with_the_hole_eV": {"r²SCAN": -0.44, "LAK": -0.45, "HSE06": -0.48}}, {"line": "Zn 2p of atom 69", "is": "a metal with a share of the trapped electrons", "neighbours": "O at 1.96 and 2.06 Å; H at 2.23 Å; nearest metal Ga at 2.41 Å", "from_the_defect_Å": 1.56, "in_the_perfect_film": "O at 1.94, 1.98, 2.02 and 2.17 Å; nearest metal In at 3.19 Å", "moved_from_there_Å": 0.78, "s_electrons_gained_in_r²SCAN": 0.12, "initial-state_shift_in_r²SCAN_eV": 0.97, "of_which_the_change_from_the_perfect_film_eV": 0.72, "shift_with_the_hole_eV": {"r²SCAN": 0.4, "LAK": 0.38, "HSE06": 0.39}}], "other_atoms_within_4_Å": {"columns": "the atom (and its neighbours), its distance from the defect in Å, its initial-state shift in r²SCAN, and the change in that from the perfect film, in eV", "rows": ["O 126 (InGa2) 2.60 -0.61 -0.34", "O 144 (Ga3) 2.63 -0.06 -0.18", "O 153 (Ga3) 2.74 0.36 -0.22", "O 91 (Ga3) 2.77 0.67 -0.01", "O 113 (InGaZn) 2.77 0.07 0.16", "Ga 54 (4 O) 2.90 -0.25 -0.05", "O 100 (Ga3) 2.90 0.67 -0.15", "Ga 50 (5 O) 2.90 -0.62 -0.42", "O 130 (Ga2Zn) 2.96 -0.36 -0.06", "O 134 (Ga2Zn2) 3.16 0.31 -0.06", "Ga 36 (4 O) 3.19 0.43 -0.02", "O 103 (InGa2) 3.28 -0.67 -0.02", "O 85 (InGa2) 3.49 0.18 -0.42", "O 160 (Ga3) 3.63 0.85 -0.04", "Ga 27 (4 O) 3.77 0.48 0.01", "In 5 (5 O) 3.78 0.11 -0.12", "O 123 (In2Zn) 3.84 -0.36 0.04", "Ga 31 (4 O) 3.86 0.26 -0.09", "Ga 37 (5 O) 3.94 -0.66 0.03"]}, "initial-state_shifts_in_r²SCAN_of_the_cell's_101_O": {"mean_change_from_the_perfect_film_of_the_13_within_4_Å_eV": -0.15, "greatest_eV": {"here": 0.91, "at_the_same_sites_in_the_perfect_film": 0.89}, "number_over_+0.8_eV": {"here": 3, "at_the_same_sites_in_the_perfect_film": 3}}, "rough_addition_to_the_shifts_beside_the_defect_if_it_were_alone,_with_no_background_or_free_carriers,_as_a_point_charge_in_the_film's_calculated_static_permittivity_eV": -0.22, "mean_seconds_for_one_hole_on_16_vCPUs,_with_the_last_two_starting_from_r²SCAN's_orbitals": {"the start in PBEsol": 262, "r²SCAN": 413, "LAK": 438, "HSE06": 2724}, "run_times": ["r²SCAN ground state, with core levels and field gradients, in VASP, 2 runs (174 atoms): 724 to 909 s each on 16 vCPUs (Intel Xeon).", "single points with a core hole in r²SCAN, then LAK, then HSE06, in VASP, 4 runs (174 atoms): 2,917 to 5,184 s each on 16 vCPUs (AMD EPYC, Intel Xeon).", "LAK ground state, with core levels and field gradients, in VASP (174 atoms): 866 s on 16 vCPUs (Intel Xeon).", "HSE06 ground state, with core levels and field gradients, in VASP (174 atoms): 3,586 s on 16 vCPUs (AMD EPYC)."]}